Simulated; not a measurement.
{"title": "GaCl₃(g) + H* → GaCl₂* + HCl(g), at a surface Ge atom on H-covered Ge(001)-2×1", "sort": "exchange with a surface group", "process": "epitaxy on Ge from the vapour, or its doping, pretreatment or contamination", "equation": "GaCl₃(g) + H* → GaCl₂* + HCl(g)", "surface": "H-covered Ge(001)-2×1: rows of dimers, eight to a cell. Each dangling bond bears H. The site is a surface Ge atom. In the equation, * marks a group on the surface.", "molecules": ["gallium trichloride"], "series": [{"series": "exchange with a surface group, as the reaction changes (crystal: Ge; face: (001)-2×1; cover of the other sites: H; at a surface Ge atom)", "what_changes": "the reaction", "here": "GaCl₃(g) + H* → GaCl₂* + HCl(g)"}, {"series": "exchange with a surface group, as the crystal changes (reaction: GaCl₃(g) + H* → GaCl₂* + HCl(g); face: (001)-2×1; cover of the other sites: H)", "what_changes": "the crystal", "here": "Ge, at a surface Ge atom"}, {"series": "exchange with a surface group, as the face changes (reaction: GaCl₃(g) + H* → GaCl₂* + HCl(g); crystal: Ge; cover of the other sites: H; at a surface Ge atom)", "what_changes": "the face", "here": "(001)-2×1"}, {"series": "exchange with a surface group, as the site's atoms change (reaction: GaCl₃(g) + H* → GaCl₂* + HCl(g); crystal: Ge; face: (001)-2×1; cover of the other sites: H)", "what_changes": "the site's atoms", "here": "at a surface Ge atom"}], "method": {"slab": "The slab has 7 atomic layers, and was built at the bulk's r²SCAN+rVV10 lattice constants. Its lowest two layers are held, as is the underside's ending of H. The top's reconstruction and cover were chosen, and weren't tested against others. For this record DFT relaxed all but the 64 held atoms of the slab's 160 (Ge₁₁₂H₄₈), in a periodic cell of 16.00 by 16.00 Å at 90° (2.56 nm²) that is 27.5 Å high.", "dft": "Plane-wave PAW DFT in our DFT code, with a cutoff of 510 eV (around which the plane waves fade out), the single k-point (0.25, 0.25), Gaussian smearing of 0.02 eV and a dipole correction. Each gas is one molecule in a box, at the same cutoff. Structures were converged on r²SCAN+rVV10's own forces, to 0.03 eV/Å unless a doubt says otherwise, by our optimiser, in which a learned potential only chooses the next point. Each energy is then a single point with a search for lower electronic states, magnetic ones included. The values in HSE06-D3(BJ), rev-vdW-DF2, RPBE and ωB97M-V are such single points on r²SCAN+rVV10's structures, and not those methods' own minima or saddles. RPBE has no dispersion term, so can put a state that dispersion binds, as it does a large adsorbed molecule, far too high.", "search": "Paths were searched with the potential PET-MAD (PET-MAD-S 1.6, learned from r²SCAN without spin), with D3(BJ) added. From 1 choice of reacting atoms it relaxed 119 poses with the bonds half made, tried to climb from 13 of them to saddles, and drove the bonds from 10 other starts, and found 22 paths, repeats included. 4 of the lowest paths were then tried in DFT. The record gives one that runs downhill from the gas if there is one, and otherwise the lowest, preferring those without side reactions. Each saddle has a negative curvature in DFT, and was followed down on both sides. A lower path, or another reaction altogether, may exist. Any barrier between the gas and the path's start wasn't searched for in DFT.", "clusters": "A value “on a cluster” is the slab's in ωB97M-V, plus the named method's less ωB97M-V's on H10Cl3GaGe4, which is cut from each structure around the reacting atoms, with H on its 8 cut bonds. A gas is its own cluster. Those runs are our DFT code's, all-electron and scalar-relativistic, with the functionals in x2c-TZVPPall with added diffuse functions, and with no counterpoise correction. CCSD(T) is on restricted Hartree–Fock orbitals, with a frozen core and frozen natural orbitals, in x2c-TZVPPall, and MP2 adds the step to x2c-QZVPPall with diffuse functions, without extrapolating. Whatever the cluster leaves out, such as most of a molecule's binding by dispersion, stays the hybrid's. As a test of the cut, the change from r²SCAN+rVV10 to ωB97M-V in the barrier differs by 0.03 eV between cluster and slab, or 3% of that value.", "zero_point_terms": "They are harmonic, from the vibrations of 10 atoms at and around the reacting bonds, with all the others held. Each is for r²SCAN+rVV10's own states, and needn't suit a method whose value is between others.", "warnings": "The optimiser's points go through the program's interface for dynamics, which can warn of a trajectory's energy whenever the search jumps to an unrelated structure. A real change of electronic state at a given structure shows against its single point, and is then listed as a doubt."}, "known_errors": ["This sort of step hasn't been checked against measurements. Where 17 of our saddles' energies from the gas were set against experiments, mostly for small molecules on silicon and metals, r²SCAN+rVV10 was off by 0.38 eV on average (70% of their mean size), and too low in 16. On the same structures the error was 0.30 eV (55%) in rev-vdW-DF2, 0.28 eV (51%) in RPBE.", "In 94 random steps of this kind, a second search with two to four times the tries found a path more than 0.1 eV lower, or one with no barrier, in 6, where barriers averaged 1.0 eV. Six slower ones hadn't ended, and neither search can find a mechanism that wasn't among its routes.", "On our structures, mostly of non-metals, VASP's single points repeated 133 of r²SCAN+rVV10's barriers to 0.008 eV on average (1% of their mean size), and 159 reaction energies to 0.012 eV (1%). A finer k-mesh moved such values by under 0.01 eV on average (under 1%), and by 0.17 eV at most.", "Energies are electronic ones, extrapolated to no smearing, with no zero-point, thermal or entropy terms and no spin–orbit coupling. They hold for this slab and coverage, and the slab's size wasn't varied for this case."], "doubts": ["Some of these results are doubtful; see the notes after them."], "reacting_bonds": {"site_and_mechanism": "the two bonds swap partners", "bonds_to_form": ["Ga161–Ge11", "Cl162–H159"], "bonds_to_break": ["Ge11–H159"], "bonds_free_to_break_or_stay": ["Ga161–Cl162"]}, "outcome": "One saddle was found on the path.", "values": [{"quantity": "barrier", "definition": "The energy of the saddle less that of the adsorbed complex. The path itself starts 0.05 eV above the latter, and no barrier between those two was calculated.", "eV": {"r²SCAN+rVV10": 1.14, "CCSD(T) on a cluster": 1.39, "HSE06-D3(BJ)": 1.17, "rev-vdW-DF2": 1.05, "RPBE": 1.01, "ωB97M-V": 1.43}, "agreement": "The slab's 4 methods with dispersion span 0.38 eV, or 33% of r²SCAN+rVV10's value.", "zero_point_term_to_add_eV": {"r²SCAN+rVV10": -0.1}}, {"quantity": "saddle's energy from the gas", "definition": "The energy of the saddle less that of the reactants apart. It's negative where the saddle lies below the gas's level.", "eV": {"r²SCAN+rVV10": 0.31, "CCSD(T) on a cluster": 0.58, "HSE06-D3(BJ)": 0.2, "rev-vdW-DF2": 0.32, "RPBE": 1.13, "ωB97M-V": 0.61}, "agreement": "The slab's 4 methods with dispersion agree on the sign, and span 0.41 eV, or 132% of r²SCAN+rVV10's value. RPBE, without dispersion, has the same sign as r²SCAN+rVV10.", "zero_point_term_to_add_eV": {"r²SCAN+rVV10": -0.08}}, {"quantity": "reverse barrier", "definition": "The energy of the saddle less that of the path's end.", "eV": {"r²SCAN+rVV10": 0.71, "CCSD(T) on a cluster": 0.97, "HSE06-D3(BJ)": 0.81, "rev-vdW-DF2": 0.73, "RPBE": 0.75, "ωB97M-V": 1.0}, "agreement": "The slab's 4 methods with dispersion span 0.29 eV, or 41% of r²SCAN+rVV10's value.", "zero_point_term_to_add_eV": {"r²SCAN+rVV10": -0.1}}, {"quantity": "largest rise", "definition": "Each method's own largest rise from one state to a later one, between the reactants and the products, among the states that it calculated. In r²SCAN+rVV10 it's from the adsorbed complex to the saddle.", "eV": {"r²SCAN+rVV10": 1.14, "CCSD(T) on a cluster": 1.39, "HSE06-D3(BJ)": 1.17, "rev-vdW-DF2": 1.05, "RPBE": 1.13, "ωB97M-V": 1.43}, "agreement": "The slab's 4 methods with dispersion span 0.38 eV, or 33% of r²SCAN+rVV10's value.", "zero_point_term_to_add_eV": {"r²SCAN+rVV10": -0.1}}, {"quantity": "adsorption energy", "definition": "The energy of the adsorbed complex less that of the reactants apart. It's negative where the gas binds, before it reacts. Only places near the reacting sites were searched.", "eV": {"r²SCAN+rVV10": -0.83, "CCSD(T) on a cluster": -0.81, "HSE06-D3(BJ)": -0.97, "rev-vdW-DF2": -0.73, "RPBE": 0.12, "ωB97M-V": -0.82}, "agreement": "The slab's 4 methods with dispersion agree on the sign, and span 0.24 eV, or 29% of r²SCAN+rVV10's value. RPBE, without dispersion, has the opposite sign to r²SCAN+rVV10.", "zero_point_term_to_add_eV": {"r²SCAN+rVV10": 0.01}}, {"quantity": "reaction energy", "definition": "The energy of the products apart less that of the reactants apart. It's negative where the step releases energy. The surface after was relaxed from this path's end, and may not be in its lowest form.", "eV": {"r²SCAN+rVV10": 0.02, "CCSD(T) on a cluster": -0.04, "HSE06-D3(BJ)": -0.19, "rev-vdW-DF2": -0.08, "RPBE": 0.24, "ωB97M-V": 0.0}, "agreement": "The slab's 4 methods with dispersion lie on both sides of zero, and span 0.21 eV.", "zero_point_term_to_add_eV": {"r²SCAN+rVV10": -0.03}}, {"quantity": "reaction energy before anything leaves", "definition": "The energy of the path's end less that of the reactants apart.", "eV": {"r²SCAN+rVV10": -0.4, "CCSD(T) on a cluster": -0.4, "HSE06-D3(BJ)": -0.61, "rev-vdW-DF2": -0.41, "RPBE": 0.38, "ωB97M-V": -0.39}, "agreement": "The slab's 4 methods with dispersion agree on the sign, and span 0.22 eV, or 55% of r²SCAN+rVV10's value. RPBE, without dispersion, has the opposite sign to r²SCAN+rVV10.", "zero_point_term_to_add_eV": {"r²SCAN+rVV10": 0.02}}, {"quantity": "desorption energy of what leaves", "definition": "The energy of the products apart less that of the path's end. It includes the surface's relaxation afterwards, and no barrier to it was searched for.", "eV": {"r²SCAN+rVV10": 0.42, "CCSD(T) on a cluster": 0.36, "HSE06-D3(BJ)": 0.42, "rev-vdW-DF2": 0.33, "RPBE": -0.14, "ωB97M-V": 0.39}, "agreement": "The slab's 4 methods with dispersion agree on the sign, and span 0.09 eV, or 21% of r²SCAN+rVV10's value. RPBE, without dispersion, has the opposite sign to r²SCAN+rVV10.", "zero_point_term_to_add_eV": {"r²SCAN+rVV10": -0.05}}], "rate_constants": {"about": "log₁₀ of rates in s⁻¹ over one saddle at one site, by harmonic transition-state theory. Each takes its method's energies, and r²SCAN+rVV10's quantum vibrations of the atoms that the zero-point terms cover, with those under 50 cm⁻¹ raised to that. The spread is that of the methods with dispersion. It isn't the whole error, since tunnelling, other paths, anharmonic motion and the other atoms' entropy are left out. None is given where a barrier is too low for the theory, or from a molecule that the method binds by under 3kT. They haven't been checked against measurements, and aren't rates of growth or etching.", "tables": [{"of": "From the gas over the saddle. It's for a free site and an ideal gas at 1 Torr, and holds while adsorbed molecules mostly desorb again. None is given where they would mostly fill the site.", "rates": [{"celsius": 300, "log10_per_second": {"r²SCAN+rVV10": -0.7, "CCSD(T) on a cluster": -3.0, "HSE06-D3(BJ)": 0.3, "rev-vdW-DF2": -0.8, "RPBE": -7.9, "ωB97M-V": -3.3}, "spread_in_decades": 3.6}, {"celsius": 400, "log10_per_second": {"r²SCAN+rVV10": -0.2, "CCSD(T) on a cluster": -2.2, "HSE06-D3(BJ)": 0.6, "rev-vdW-DF2": -0.3, "RPBE": -6.4, "ωB97M-V": -2.5}, "spread_in_decades": 3.1}, {"celsius": 500, "log10_per_second": {"r²SCAN+rVV10": 0.1, "CCSD(T) on a cluster": -1.6, "HSE06-D3(BJ)": 0.8, "rev-vdW-DF2": 0.0, "RPBE": -5.2, "ωB97M-V": -1.8}, "spread_in_decades": 2.6}]}, {"of": "From the adsorbed complex over the saddle. The molecule can desorb instead, so this doesn't rank gases by how readily they react.", "rates": [{"celsius": 300, "log10_per_second": {"r²SCAN+rVV10": 3.8, "CCSD(T) on a cluster": 1.6, "HSE06-D3(BJ)": 3.5, "rev-vdW-DF2": 4.6, "RPBE": null, "ωB97M-V": 1.2}, "spread_in_decades": 3.4}, {"celsius": 400, "log10_per_second": {"r²SCAN+rVV10": 5.2, "CCSD(T) on a cluster": 3.4, "HSE06-D3(BJ)": 5.0, "rev-vdW-DF2": 5.9, "RPBE": null, "ωB97M-V": 3.0}, "spread_in_decades": 2.9}, {"celsius": 500, "log10_per_second": {"r²SCAN+rVV10": 6.3, "CCSD(T) on a cluster": 4.7, "HSE06-D3(BJ)": 6.1, "rev-vdW-DF2": 6.8, "RPBE": null, "ωB97M-V": 4.4}, "spread_in_decades": 2.4}]}, {"of": "Backwards from the path's end over the saddle. The molecule can desorb instead, so this doesn't rank gases by how readily they react.", "rates": [{"celsius": 300, "log10_per_second": {"r²SCAN+rVV10": 7.1, "CCSD(T) on a cluster": 4.8, "HSE06-D3(BJ)": 6.2, "rev-vdW-DF2": 6.9, "RPBE": null, "ωB97M-V": 4.6}, "spread_in_decades": 2.5}, {"celsius": 400, "log10_per_second": {"r²SCAN+rVV10": 8.0, "CCSD(T) on a cluster": 6.0, "HSE06-D3(BJ)": 7.2, "rev-vdW-DF2": 7.8, "RPBE": null, "ωB97M-V": 5.8}, "spread_in_decades": 2.2}, {"celsius": 500, "log10_per_second": {"r²SCAN+rVV10": 8.6, "CCSD(T) on a cluster": 6.9, "HSE06-D3(BJ)": 7.9, "rev-vdW-DF2": 8.4, "RPBE": null, "ωB97M-V": 6.7}, "spread_in_decades": 1.9}]}]}, "states": {"about": "All of these are r²SCAN+rVV10's, unless a key names another method. An atom's number is its place in the cell, and a bonded neighbour is any atom within about 1.3 times the sum of the covalent radii, which at a saddle can be a mere contact. Energies count from the surface before the step, with any arriving gas far away. An imaginary wavenumber is from DFT's curvature along a direction that the optimiser's model gave, so its size is a lower limit. Stiff vibrations are the harmonic ones above 1300 cm⁻¹, of the atoms around the reacting bonds alone. Bader's charges are left out where their basins were doubtful, and on a slab with covalent bonds between like atoms, where their signs can mislead. Löwdin's are on another scale, and are too positive by the electrons that their orbitals miss, as their mean shows. A slab's gap and edges are those of the whole thin slab at its k-points, surface states and underside included, so they aren't the material's own. Those points omit Γ, so they can overstate even the slab's gap, and serve only to compare states. Where a molecule has no bound empty level, its LUMO is a state of its box. The dipole is the whole cell's, and is positive where its positive end is on top.", "in_order": [{"state": "the surface before the step", "is": "a minimum", "lengths_Å": {"Ge11–H159": 1.54}, "stiff_vibrations_per_cm": [2048, 2054], "bonded_neighbours_Å": {"Ge11": "H159 1.54, Ge23 2.45, Ge27 2.45, Ge12 2.50", "H159": "Ge11 1.54"}, "loewdin_charges_e": {"Ge11": 0.1, "H159": -0.02, "mean of all atoms": 0.03}, "gap_eV": {"r²SCAN+rVV10": 1.78, "HSE06-D3(BJ)": 2.17}, "band_edges_from_the_vacuum_eV": {"r²SCAN+rVV10": {"highest_filled": -5.12, "lowest_empty": -3.34}, "HSE06-D3(BJ)": {"highest_filled": -5.29, "lowest_empty": -3.12}}, "dipole_e_Å": 0.2}, {"state": "the arriving gas", "is": "a molecule of GaCl₃", "lengths_Å": {"Ga161–Cl162": 2.1}, "bonded_neighbours_Å": {"Ga161": "Cl162 2.10, Cl163 2.10, Cl164 2.10", "Cl162": "Ga161 2.10"}, "loewdin_charges_e": {"Ga161": 0.85, "Cl162": -0.21, "mean of all atoms": 0.05}, "homo_lumo_gap_eV": {"r²SCAN+rVV10": 5.66, "HSE06-D3(BJ)": 6.6}}, {"state": "the adsorbed complex", "is": "a minimum off the path, the lowest that was found with the gas whole, which may lie at another site", "energy_eV": -0.83, "lengths_Å": {"Ga161–Cl162": 2.15, "Ga161–H159": 1.77, "Ga161–Ge11": 3.21}, "stiff_vibrations_per_cm": [1761, 2064], "bonded_neighbours_Å": {"Ge11": "H159 1.63, Ge23 2.44, Ge27 2.44, Ge12 2.49", "H159": "Ge11 1.63, Ga161 1.77", "Ga161": "H159 1.77, Cl163 2.13, Cl162 2.15, Cl164 2.15", "Cl162": "Ga161 2.15"}, "loewdin_charges_e": {"Ge11": 0.18, "H159": -0.1, "Ga161": 0.73, "Cl162": -0.28, "mean of all atoms": 0.03}, "gap_eV": {"r²SCAN+rVV10": 1.78, "HSE06-D3(BJ)": 2.17}, "dipole_e_Å": -0.33, "other_bonds_since_the_reactants": "H159–Ga161 formed"}, {"state": "the path's start", "is": "a minimum", "energy_eV": -0.78, "lengths_Å": {"Ga161–Ge11": 3.21, "Cl162–H159": 2.96, "Ge11–H159": 1.63, "Ga161–Cl162": 2.13}, "other_bonds_since_the_reactants": "H159–Ga161 formed"}, {"state": "the saddle", "is": "a saddle", "energy_eV": 0.31, "lengths_Å": {"Ga161–Ge11": 2.53, "Cl162–H159": 1.62, "Ge11–H159": 1.93, "Ga161–Cl162": 2.4}, "angles_deg": {"H159–Ge11–Ga161": 48, "Cl162–Ga161–Ge11": 91, "Ge11–H159–Cl162": 168, "Ga161–Cl162–H159": 52}, "imaginary_wavenumber_per_cm": 778, "stiff_vibrations_per_cm": [2070], "bonded_neighbours_Å": {"Ge11": "H159 1.93, Ge23 2.47, Ge27 2.48, Ge12 2.49, Ga161 2.53", "H159": "Cl162 1.62, Ga161 1.90, Ge11 1.93", "Ga161": "H159 1.90, Cl163 2.14, Cl164 2.15, Cl162 2.40, Ge11 2.53", "Cl162": "H159 1.62, Ga161 2.40"}, "loewdin_charges_e": {"Ge11": -0.09, "H159": 0.17, "Ga161": 0.62, "Cl162": -0.2, "mean of all atoms": 0.03}, "gap_eV": {"r²SCAN+rVV10": 1.72, "HSE06-D3(BJ)": 2.12}, "dipole_e_Å": -0.26}, {"state": "the path's end", "is": "a minimum", "energy_eV": -0.4, "lengths_Å": {"Ga161–Ge11": 2.4, "Cl162–H159": 1.31, "Ge11–H159": 3.79, "Ga161–Cl162": 2.7}, "stiff_vibrations_per_cm": [2062, 2479], "bonded_neighbours_Å": {"Ge11": "Ga161 2.40, Ge23 2.45, Ge27 2.45, Ge12 2.50", "H159": "Cl162 1.31", "Ga161": "Cl163 2.15, Cl164 2.17, Cl162 2.70, Ge11 2.40", "Cl162": "H159 1.31, Ga161 2.70"}, "loewdin_charges_e": {"Ge11": -0.07, "H159": 0.25, "Ga161": 0.53, "Cl162": -0.05, "mean of all atoms": 0.03}, "gap_eV": {"r²SCAN+rVV10": 1.77, "HSE06-D3(BJ)": 2.16}, "dipole_e_Å": -0.3}, {"state": "the surface after the step", "is": "a minimum", "lengths_Å": {"Ga161–Ge11": 2.39}, "stiff_vibrations_per_cm": [2054], "bonded_neighbours_Å": {"Ge11": "Ga161 2.39, Ge23 2.45, Ge27 2.46, Ge12 2.50", "Ga161": "Cl163 2.14, Cl164 2.15, Ge11 2.39"}, "loewdin_charges_e": {"Ge11": -0.08, "Ga161": 0.58, "mean of all atoms": 0.03}, "gap_eV": {"r²SCAN+rVV10": 1.77, "HSE06-D3(BJ)": 2.16}, "band_edges_from_the_vacuum_eV": {"r²SCAN+rVV10": {"highest_filled": -5.42, "lowest_empty": -3.64}, "HSE06-D3(BJ)": {"highest_filled": -5.59, "lowest_empty": -3.43}}, "dipole_e_Å": -0.23}, {"state": "the leaving gas", "is": "a molecule of HCl", "lengths_Å": {"Cl162–H159": 1.28}, "stiff_vibrations_per_cm": [2972], "bonded_neighbours_Å": {"H159": "Cl162 1.28", "Cl162": "H159 1.28"}, "loewdin_charges_e": {"H159": 0.28, "Cl162": -0.19, "mean of all atoms": 0.05}, "homo_lumo_gap_eV": {"r²SCAN+rVV10": 7.77, "HSE06-D3(BJ)": 8.29}}]}, "structures": {"about": "Positions in Å of the reacting groups and the atoms that hold them, with the vacuum along +z. The slab is periodic in its plane, so two bonded atoms may be printed a cell apart. The minima and saddles are r²SCAN+rVV10's.", "the path's start": "Ge11 8.81 8.02 15.17; Ge12 11.30 8.00 15.33; Ge23 8.10 5.94 14.09; Ge27 8.10 10.05 14.03; H159 8.24 8.17 16.69; Ga161 7.74 7.21 18.09; Cl162 7.23 8.81 19.40; Cl163 9.53 6.10 18.50; Cl164 6.09 6.07 17.31", "the saddle": "Ge11 8.79 8.00 15.30; Ge12 11.28 8.00 15.33; Ge23 8.12 5.97 14.05; Ge27 8.11 10.03 14.05; H159 8.06 8.91 16.83; Ga161 7.91 7.13 17.50; Cl162 7.44 9.36 18.26; Cl163 9.44 6.27 18.72; Cl164 6.03 6.12 17.38", "the path's end": "Ge11 8.77 7.99 15.31; Ge12 11.26 7.99 15.33; Ge23 8.12 5.99 14.05; Ge27 8.12 9.99 14.04; H159 7.06 10.86 17.12; Ga161 7.79 7.85 17.50; Cl162 6.13 9.98 17.40; Cl163 8.80 8.43 19.31; Cl164 6.17 6.44 17.78"}, "notes_on_the_results": {"doubts": ["Another proposed path, which might be lower, came to nothing in DFT. It reacted in another way first."]}, "run_times": ["relaxations with the learned potential PET-MAD and D3(BJ) (160 atoms): 31 s on 8 vCPUs (AMD EPYC).", "search for the step's paths with the learned potential PET-MAD and D3(BJ) (164 atoms): 1,324 s on 16 vCPUs (AMD EPYC).", "r²SCAN+rVV10 relaxation in our DFT code, with the learned potential PET-MAD choosing the steps, 4 runs (160 to 164 atoms): 102 to 302 s each on 16 vCPUs (AMD EPYC, Intel Xeon, Intel Xeon 6975P-C, Intel Xeon Platinum 8488C).", "r²SCAN+rVV10 single point in our DFT code, with a search for lower electronic states, 7 runs (160 to 164 atoms): 247 to 735 s each on 16 vCPUs (AMD EPYC, Intel Xeon).", "r²SCAN+rVV10 relaxation of a molecule in our DFT code, with the learned potential PET-MAD choosing the steps, 2 runs (2 to 4 atoms): 11 to 15 s each on 8 vCPUs (AMD EPYC).", "r²SCAN+rVV10 single point of a molecule in our DFT code, with a search for lower electronic states, 2 runs (2 to 4 atoms): 12 to 17 s each on 8 vCPUs (AMD EPYC).", "r²SCAN+rVV10 search for saddles and their ends in our DFT code, with the learned potential PET-MAD choosing the steps (164 atoms): 4,531 s on 16 vCPUs (Intel Xeon 6975P-C).", "rev-vdW-DF2 single point of a molecule in our DFT code, with a search for lower electronic states, 2 runs (2 to 4 atoms): 8 to 13 s each on 8 vCPUs (AMD EPYC).", "RPBE single point of a molecule in our DFT code, with a search for lower electronic states, 2 runs (2 to 4 atoms): 5 to 8 s each on 8 vCPUs (AMD EPYC).", "HSE06-D3(BJ) single point of a molecule in our DFT code, with a search for lower electronic states, 2 runs (2 to 4 atoms): 9 to 15 s each on 8 vCPUs (AMD EPYC).", "ωB97M-V single point of a molecule in our DFT code, with a search for lower electronic states, 2 runs (2 to 4 atoms): 23 to 29 s each on 8 vCPUs (AMD EPYC).", "rev-vdW-DF2 single point in our DFT code, with a search for lower electronic states (160 atoms): 142 s on 16 vCPUs (AMD EPYC).", "RPBE single point in our DFT code, with a search for lower electronic states (160 atoms): 141 s on 16 vCPUs (AMD EPYC).", "HSE06-D3(BJ) single point in our DFT code, with a search for lower electronic states (160 atoms): 40 s on one H200.", "ωB97M-V single point in our DFT code, with a search for lower electronic states (160 atoms): 113 s on one H200.", "rev-vdW-DF2 single points on 4 structures in our DFT code, with a search for lower electronic states (164 atoms): 1,794 s on 16 vCPUs (Intel Xeon).", "RPBE single points on 4 structures in our DFT code, with a search for lower electronic states (164 atoms): 920 s on 16 vCPUs (Intel Xeon).", "a run of our DFT code that needed more memory, 2 runs (162 atoms): 367 to 2,114 s each on 16 vCPUs (AMD EPYC, Intel Xeon).", "HSE06-D3(BJ) single points on 4 structures in our DFT code, with a search for lower electronic states (164 atoms): 161 s on one H100.", "ωB97M-V single points on 4 structures in our DFT code, with a search for lower electronic states (164 atoms): 504 s on one H100.", "r²SCAN+rVV10 force constants by finite differences in our DFT code, 5 runs (160 to 164 atoms): 910 to 4,054 s each on 16 vCPUs (AMD EPYC, Intel Xeon).", "r²SCAN+rVV10 force constants by finite differences in our DFT code, 2 runs (2 to 4 atoms): 19 to 50 s each on 8 vCPUs (AMD EPYC).", "single points of a molecule or a capped cluster in HSE06-D3(BJ), ωB97M-V, r²SCAN+rVV10, in a triple-zeta basis, in our DFT code, 7 runs (2 to 18 atoms): 2 to 26 s each on 8 vCPUs (AMD EPYC).", "CCSD(T) of a molecule or a capped cluster in a triple-zeta basis, with MP2 in a quadruple-zeta one, in our DFT code (14 atoms): 45 s on 16 vCPUs (AMD EPYC).", "CCSD(T) of a molecule or a capped cluster in a triple-zeta basis, with MP2 in a quadruple-zeta one, in our DFT code, 2 runs (2 to 4 atoms): 2 to 20 s each on 8 vCPUs (AMD EPYC).", "CCSD(T) of a molecule or a capped cluster in a triple-zeta basis, with MP2 in a quadruple-zeta one, in our DFT code, 4 runs (16 to 18 atoms): 53 to 117 s each on 32 vCPUs (AMD EPYC, Intel Xeon)."]}